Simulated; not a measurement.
{"formula": "Sc3AlN2", "space_group": "P6_3/mmc", "property": "orbital make-up of the electronic states", "method": {"name": "r²SCAN, with Löwdin's projections of the states", "program": "our DFT code", "known_error": "In our tests on 61 crystals, our DFT code and VASP agreed within 0.05 eV on a centre and 1 point on a share nine times in ten, but another choice of orbitals often changes a share by 10 to 60% of itself, and typically moves a centre by 0.1 eV, or by 0.3 for an early metal's d and 0.7 for a metal's p."}, "notes": ["Our DFT code projects the states on free atoms' orbitals, made orthogonal by Löwdin's method, and our own script averages over energy, so counts and shares are approximate.", "A shell's centre is the mean energy of the middle 80% of its filled states, over all its element's atoms, and its marks are the means around their 10% and 90% points. Its count includes its share of the bonds, so a formally empty shell has one too.", "What a shell has below the lowest energy that is counted, as in the 2s bands of N, O and F, is left out, so its count can be short.", "Energies are from the Fermi level, and states are counted down to −12 eV. A shell may have gaps between its marks, so its centre is a mean and needn't be a level. Weight in a distant band can pull a mark far out, and the centre too.", "Densities of states are of both spins, and are converged to about 5%, except beside narrow peaks and in dips. Those at the Fermi level are averaged over about 0.1 eV, so beside a steep edge they take in its tail.", "The rest of the states lies in shells that aren't named, such as most elements' outer s, or in no orbital, as between the atoms. Most metals' empty p shells aren't projected on, so their neighbours' counts and shares take in part of that weight.", "The d shell of Sc is wide enough to take in part of the neighbours' states, so its weight in the filled states and at the Fermi level can be too high."], "structure": {"cell": {"a": 3.196, "c": 19.712}, "sites": [["Sc", "2a", 0, 0, 0], ["Sc", "4f", "1/3", "2/3", 0.1271], ["Al", "2b", 0, 0, 0.25], ["N", "4f", "1/3", "2/3", 0.5678]], "relaxed_in": "r²SCAN", "starting_structure": "a calculated one from the Open Quantum Materials Database"}, "values": {"filled_shells": {"Sc 3d": {"electrons_per_atom": 1.6, "centre_eV": -2.86, "lower_mark_eV": -5.0, "upper_mark_eV": -0.3}, "Al 3p": {"electrons_per_atom": 2.4, "centre_eV": -2.05, "lower_mark_eV": -5.6, "upper_mark_eV": -0.5}, "N 2p": {"electrons_per_atom": 4.2, "centre_eV": -3.94, "lower_mark_eV": -5.2, "upper_mark_eV": -3.1}}, "states_at_the_fermi_level_per_eV_per_atom": 0.35, "mean_states_per_eV_per_atom_in_ranges_from_the_fermi_level": {"−1.5 to 0 eV": 0.35, "−0.3 to 0 eV": 0.33, "0 to 0.3 eV": 0.32, "0 to 1.5 eV": 0.36}, "shares_at_the_fermi_level_percent": {"Sc 3d": 76, "Al 3p": 15, "N 2p": 2, "the rest": 7}, "states_at_the_fermi_level_per_eV_per_atom_of_its_element": {"Sc 3d": 0.53, "Al 3p": 0.32, "N 2p": 0.024}}, "ground_state": {"method": "r²SCAN", "program": "our DFT code", "energy_above_hull_meV_per_atom": 59, "magnetic_order": "none"}, "notes_on_the_results": {"notes": ["Within 1.5 eV of the Fermi level the density of states, per eV and atom and averaged over about 0.1 eV, is highest (0.55) at −0.65 eV. It stays above half of that from −1.68 to +0.33 eV. Within 1.5 eV of the Fermi level it is lowest (0.25) at +0.45 eV."]}, "run_times": {"this_property": ["Our DFT code, r²SCAN single point with density of states (12 atoms, 507 k-points, 2,304-point k-mesh for the density of states): 10 s on 16 vCPUs (AMD EPYC)."]}}